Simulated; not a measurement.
{"formula": "Nb6PdAu", "space_group": "Cmmm", "property": "optical response and colour of a metal", "method": {"name": "r²SCAN", "program": "dft", "known_error": "In our tests on 21 metals, its reflectance near 633 nm missed the measured one by 4 percentage points in the median, but by 19 to 28 in copper, TiN and AuAl₂, and in an earlier test by 38 in VN."}, "notes": ["The spectrum is that of independent particles, without local fields or spin–orbit coupling. The free electrons' damping isn't calculated, but taken as 0.1 eV. The transitions between bands are smeared by 0.1 eV, and their lifetimes, which would smooth peaks and dips, are left out.", "A reflectance is a flat surface's at normal incidence, and the colour is that of its mirror reflection in daylight. They and ε are means over polarisations. The film is free-standing and has that mean ε, and the sunlight is AM1.5G. The sphere is far smaller than the wavelength, and a value for a range is a mean over photon energy.", "The lowest plasmon is taken as the first energy at which ε₁ rises through zero with an ε₂ under 2, or under 5 if that zero is sharp. The strongest peak of energy loss can lie far higher. Over 8 eV ε₁ often grazes zero, so the plasmon can be many eV wide, and another zero could have counted. Its energy hasn't been tested against measurement."], "values": {"unscreened_plasma_energy_of_free_electrons_eV": 4.8, "polarisation_of_plasmon_and_onset": "none, as they are those of the mean ε", "lowest_plasmon_eV": 13.13, "interband_onset_eV": null, "reflectance_percent": {"450 nm": 57, "550 nm": 69, "633 nm": 72, "650 nm": 73}, "permittivity_at_633_nm": {"ε1": -18, "ε2": 31}, "interband_ε2": {"0.5 eV": 91, "0.75 eV": 61, "1 eV": 58, "1.25 eV": 62, "1.5 eV": 58, "2 eV": 30, "3 eV": 16, "5 eV": 10}, "plasmonic_quality_−ε1/ε2_at_633_nm": 0.58, "colour_CIELAB": {"L*": 86, "a*": -1, "b*": 9, "C*": 9}, "sunlight_absorbed_by_an_opaque_piece_percent": 31, "daylight_through_a_10_nm_film_percent": 16, "width_of_hyperbolic_range_eV": 0.0, "absorption_of_a_small_sphere_in_water_um2_per_um3": {"400 to 700 nm": 13, "700 to 1350 nm": 2.4}, "mean_interband_ε2_from_800_to_2500_nm": 63}, "structure": {"cell": {"a": 6.9, "b": 8.996, "c": 4.489}, "sites": [["Nb", "4e", 0.25, 0.25, 0], ["Nb", "4h", 0.242, 0, 0.5], ["Nb", "4j", 0, 0.2522, 0.5], ["Pd", "2a", 0, 0, 0], ["Au", "2b", 0.5, 0, 0]], "relaxed_in": "r²SCAN", "starting_structure": "a calculated one from the Alexandria database"}, "ground_state": {"method": "r²SCAN", "program": "dft", "energy_above_hull_meV_per_atom": 87, "magnetic_order": "none"}, "notes_on_the_results": {"notes": ["The mean ε₁ first rises through zero at 0.96 eV, but with an ε₂ of 60 that is too damped to count as a plasmon. The lowest zero that is sharp, or has little loss, is the plasmon at 13.13 eV.", "The mean ε₂ of the transitions between bands is already over 1 at 0.3 eV, the lowest energy that is looked at, so no onset is given. A clear window, in which it stays under 1 just above the plasmon, is looked for only where the plasmon lies under 5 eV.", "At 633 nm, depending on the polarisation, it reflects 70% along a, 73% along b and 74% along c, a contrast of 3 points by the unrounded values.", "The absorption of a small sphere of it in water has no strong, clear peak between 0.5 and 5 eV, but rises to 51 μm² per μm³ by 5 eV. The sphere's plasmon needs ε₁ near −3.5 and a small ε₂.", "From 0.92 eV to 1.35 eV, ε₁ is negative for one polarisation and positive for another. But to count as hyperbolic it has to be larger in size than ε₂ in both, and no such range is 0.05 eV wide. Within that stretch it comes nearest at 1.16 eV, where ε is −7.2 + 63i along a, 12 + 59i along b and 5.5 + 60i along c.", "The remaining notes are on the crystal's structure and ground state.", "Another structure of this formula, one built by analogy with a form of Nb₆PtAu, in space group Pm-3, lies 68 meV per atom below the crystal."]}, "run_times": {"this_property": ["r²SCAN single point with independent-particle optics (8 atoms, 480 k-points, 240-point k-mesh for the optics, 137 bands, k·p interpolation between the k-points): 2.2 min on 4 vCPUs (Intel Xeon)."]}}